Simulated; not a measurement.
{"formula": "CdS", "space_group": "F-43m", "property": "point defect", "of": {"defect": "Li on Cd's site"}, "method": {"name": "r²SCAN supercell at one k-point, searched from several starting structures in PBEsol, corrected for its size, and set against HSE06's band edges, with the energies of the states that are stable or nearly so from a larger supercell of 128 atoms", "program": "VASP 6.6.1, with our DFT code for the band edges and the permittivity, and pydefect 0.10.1 for the correction", "known_error": "Twenty-four acceptors' levels were 0.26 eV from measured ones on average, and mostly too deep; formation energies were 0.5 eV off for Schottky and Frenkel pairs, nearly all in halides, and a like calculation of neutral oxygen vacancies was 0.8 eV off; those tests had no larger supercell, with which 21 acceptors' error fell from 0.22 to 0.16 eV."}, "notes": ["Charges from +1 to −1 were calculated, in a supercell of 54 atoms whose images lie 12.5 Å apart. There, at one mean-value k-point, away from Γ, VASP relaxed eight defect structures with PBEsol, and then, with r²SCAN, the best at each charge that the defect held. A relaxation stops, often at its first step in the second functional, once it is predicted to gain under 4 meV more in the first or 8 meV in the second, and that gain is counted. One that runs out of steps may have up to 50 meV left. The size correction (after Kumagai and Oba) uses a static permittivity of 9.1.", "This Li has no valence electron left to give once the defect's charge is −1, so at +1 the further holes are on the host's atoms, some of which may have formed a new bond. Only the nearest neighbours are listed, so longer bonds may be left out.", "The remaining notes are on the crystal's structure and ground state.", "The gap in r²SCAN is typically 20 to 30% too narrow, by our tests."], "caution": "Some of these results are doubtful; see the notes after them.", "values": {"host_band_gap_eV": 2.11, "stable_charges": [1, -1], "further_charges_may_be_stable": true, "transition_levels": [{"charges": "+1/-1", "above_valence_band_eV": 0.31, "below_conduction_band_eV": 1.8}], "formation_energy_with_fermi_level_at_valence_band_top_eV": {"+1": 0.88, "-1": 1.5}, "formation_energy_with_fermi_level_in_mid_gap_eV": 0.44, "growth_for_these_energies": {"favours_the_defect": "most", "chemical_potentials_from_elements_at_0_K_eV": {"Li": -2.27, "Cd": -1.61}, "in_equilibrium_with": ["elemental S", "solid Li₂S from the Materials Project"]}}, "structure": {"cell": {"a": 5.878}, "sites": [["Cd", "4a", 0, 0, 0], ["S", "4c", 0.25, 0.25, 0.25]], "relaxed_in": "r²SCAN", "starting_structure": "a measured one from the Crystallography Open Database"}, "ground_state": {"method": "r²SCAN", "program": "our DFT code", "energy_above_hull_meV_per_atom": 0, "magnetic_order": "none"}, "notes_on_the_results": {"notes": ["Aligned by the mean electrostatic potential, HSE06's valence-band top lies 0.38 eV below r²SCAN's, and its conduction-band bottom 0.20 eV above r²SCAN's, whose gap is 1.53 eV with the supercell's settings. Unless it is said below, a deep level stays put while those edges move, so its depth changes by that edge's shift.", "With r²SCAN, VASP also relaxed the states that are stable or nearly so in a larger supercell, of 128 atoms whose images lie 16.6 Å apart, and corrected them likewise. That changed their energies by −0.04 eV at +1, +0.06 eV at 0 with the hole trapped and −0.02 eV at −1. The results include those changes, while the structures, the relaxation that follows a capture and any other state's energy are the first cell's. Counting from the valence-band top, the first cell alone gave (+1/0) unsettled at 0.24 eV; (0/−1) at 0.36 eV.", "The level (+1/−1) takes more than one electron at once, but there the charge 0 lies 0.04 eV higher with its hole self-trapped (and its self-interaction taken out), so near that a negative U isn't shown.", "At a charge of −1, it has 4 S at 2.46 Å, where Cd had 4 S at 2.55 Å. At a charge of +1, it has 4 S at 2.35 to 2.47 Å, where Cd had 4 S at 2.55 Å, and lies 0.5 Å off the site, and 2 S atoms have moved 1.0 to 1.1 Å off their sites.", "The following capture's numbers are only for information, and aren't settled, since one of its two states is never stable. At a charge of 0 the defect can capture an electron from the conduction-band bottom, which frees 1.84 eV. The atoms then move, by 3.3 amu^½ Å in mass-weighted distance, and give 0.44 eV to phonons, so the emission peaks at 1.40 eV. Of that relaxation, 0.13 eV is the correction for the cell's size, mostly for the ions' polarisation beyond it. The motion and its forces are only those within the cell. By the forces that set off that motion, the phonons' mean energy is 22 meV, and so the Huang–Rhys factor is 19. That makes the band 0.23 eV wide at half its height in the cold, and 0.37 eV at 300 K. The two states' parabolas cross 1.1 eV up, which is the classical barrier to capture without light. Any error in HSE06's gap passes into these energies. This capture is at the level (0/−1), 0.27 eV above the valence-band top and 1.84 eV below the conduction-band bottom. That isn't among the levels above, since the state at a charge of 0 misses being stable by 0.04 eV where it comes nearest. In that state the hole traps itself. 45% of its orbital is on one S, with 8% on another S nearby. The first S's bond to Li, of 2.45 Å, lengthens by 0.47 Å, and its 3 bonds to Cd, of 2.51 Å, lengthen by 0.06 Å. The S moves 0.29 Å relative to those neighbours.", "With the Fermi level at the valence-band top, the formation energy is 1.23 eV at a charge of 0. By these runs that charge is never stable.", "With the Fermi level less than 0.61 eV below the conduction-band bottom its energy is below zero, so it would form until it had pushed the Fermi level back.", "Another form of this crystal is 3 meV per atom lower, so this one may be unstable to a distortion that this supercell can't hold."]}, "run_times": {"this_property": ["Our DFT code, r²SCAN single point (2 atoms, 6×6×6 k-mesh): 3 s on 4 vCPUs (AMD EPYC).", "Our DFT code, HSE06 single point (2 atoms, 6×6×6 k-mesh): 4 s on 16 vCPUs (AMD EPYC).", "Our DFT code, r²SCAN single point with band energies (2 atoms, 7×7×7 k-mesh, bands at 4 k-points): 4 s on 4 vCPUs (AMD EPYC).", "Our DFT code, r²SCAN DFPT Γ-point phonons, permittivity and Born charges with their ground state (2 atoms, 7×7×7 k-mesh, 9×9×9 k-mesh for the density and further k-points of its own for the field's response): 11 s on 4 vCPUs (AMD EPYC).", "pydefect, finite-size charge corrections, 15 runs: 2 to 4 s each on 4 vCPUs (AMD EPYC), summing to 36 s.", "Its runs, timed or not, include those on the perfect crystal, and any on an element, but not those behind its hull of competing phases."]}}